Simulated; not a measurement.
{"formula": "CuPdO2", "space_group": "Pmna", "property": "magnetic ordering temperature, exchange couplings and magnons", "method": {"name": "r²SCAN linear response, with a classical Monte Carlo", "program": "The DFT code and UppASD 6.0.2"}, "notes": ["The spins are turned slightly, with all the electrons free to relax, and the energy is mapped on E = −Σ J e·e over pairs of unit vectors, so a positive J favours parallel spins.", "The magnons are from linear spin-wave theory without anisotropy.", "The response leaves out the U with which the crystal was relaxed.", "The Curie–Weiss temperature is much rougher than an ordering temperature, and can have the wrong sign where couplings compete.", "A coupling's neighbours are the number of such pairs that an atom of its first site has, on average.", "With the same couplings, quantum spins S would have mean-field and Curie–Weiss temperatures (S + 1)/S times as large as these classical ones.", "The remaining notes are on the crystal's structure and ground state.", "In our tests on ten oxides and oxychlorides of divalent Cu, the gap in r²SCAN with a U missed measured ones by 0.4 eV on average, and was from 1.0 too narrow to 0.4 too wide.", "r²SCAN+U can choose the wrong magnetic order, or give one to a crystal that really has none.", "Where Cu is beyond divalent, the gap and the moments can be false: r²SCAN with a U gave both to LaCuO₃, whose films are paramagnetic metals (Wang et al., arXiv:2504.07369, 2025)."], "values": {"neel_temperature_K": 101, "mean_field_temperature_K": 136, "curie_weiss_temperature_K": -121, "model_keeps_the_order": true, "magnon_bandwidth_meV": 89, "fastest_magnon_speed_km_per_s": 34, "slowest_magnon_speed_km_per_s": 22, "mean_spins_with_what_they_induce_μB": {"Cu": 0.86}, "chief_couplings": [{"pair": "Cu–Cu", "distance_Å": 3.37, "neighbours": 4, "spins": "opposed", "J_meV": -6.76}, {"pair": "Cu–Cu", "distance_Å": 4.18, "neighbours": 2, "spins": "opposed", "J_meV": -1.57}, {"pair": "Cu–Cu", "distance_Å": 5.26, "neighbours": 2, "spins": "parallel", "J_meV": -0.31}, {"pair": "Cu–Cu", "distance_Å": 5.94, "neighbours": 2, "spins": "opposed", "J_meV": -1.74}, {"pair": "Cu–Cu", "distance_Å": 5.94, "neighbours": 2, "spins": "opposed", "J_meV": -0.08}, {"pair": "Cu–Cu", "distance_Å": 6.72, "neighbours": 4, "spins": "opposed", "J_meV": 0.38}, {"pair": "Cu–Cu", "distance_Å": 6.74, "neighbours": 4, "spins": "parallel", "J_meV": 0.61}]}, "structure": {"cell": {"a": 5.258, "b": 4.183, "c": 4.219}, "sites": [["Cu", "2a", 0, 0, 0], ["Pd", "2c", 0.5, 0.5, 0], ["O", "4g", 0.25, 0.2359, 0.25]], "relaxed_in": "r²SCAN+U (U = 3 eV on Cu)", "starting_structure": "a calculated one from the Materials Project"}, "ground_state": {"method": "r²SCAN+U", "program": "dft", "energy_above_hull_meV_per_atom": 0, "magnetic_order": "antiferromagnetic"}, "notes_on_the_results": {"notes": ["In this calculation it is an insulator.", "All of one atom's couplings add up to: Cu +35.2 meV. In such a sum each counts as positive where it favours this order. The model fades them out between 7 and 14 Å, and each sum is of the faded ones, though the chief couplings are given whole. In the model, parallel spins lie 33 meV per spin above this order, with the structure held.", "In the model this order is stable against every small turn, so no spiral, canting or other order lies lower.", "The response is on a k-mesh of 160 points, with a smearing of 0.05 eV.", "On Cu, r²SCAN's magnons are probably too high, as Sr₂CuO₂Cl₂'s are by nearly half."]}, "run_times": {"this_property": ["r²SCAN single point (16 atoms, 80 k-points, spin-polarised, light settings): 31 s on 4 vCPUs (AMD EPYC).", "r²SCAN single point with exchange couplings (16 atoms, 160 k-points, spin-polarised): 1.7 min on 16 vCPUs (Intel Xeon).", "UppASD, classical Heisenberg Monte Carlo temperature scan with the model's ground state and spin waves (4 spins and 504 couplings per cell, supercells of some thousands of spins): 2.3 min on 2 vCPUs (Intel Xeon).", "Together these used 34 vCPU-minutes."]}}